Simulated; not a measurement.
{"formula": "TlBSe3", "space_group": "Cc", "property": "Seebeck coefficient against doping and temperature", "of": {"carriers": "holes"}, "method": {"name": "Boltzmann equation at a constant relaxation time, on HSE06's bands with spin–orbit coupling, as our own script fitted them to its levels and r²SCAN's", "program": "The DFT code and BoltzTraP2 26.3.1", "known_error": "In our only tests with gaps over 1 eV in r²SCAN, on three oxides and TiCoSb, whose gaps reach 2.2 eV, it fell short of all 14 measured coefficients, typically by a third."}, "notes": ["BoltzTraP2 interpolated the bands from 329 k-points that symmetry leaves distinct, and misses further points near the edges by about 1 meV.", "Each mass is that of one parabolic band with as many holes and the same conductivity or Seebeck coefficient.", "The values without an axis are for grains of all orientations side by side. In so low a symmetry the axes are the conductivity's principal ones, which are found anew at each doping and temperature.", "While one sign of carrier conducts, the coefficient depends on how the relaxation time changes with energy, and not on its length. The second set of values has scattering in proportion to the density of states, which in doped crystals missed measurements by more, nearly always falling short, and sometimes had the wrong sign.", "The highest power factor is sought among the dopings of 10¹⁷ to 10²¹ per cm³ that give the coefficient the carriers' own sign, and leave the Fermi level within 0.5 eV of the gap.", "Doping only moves the Fermi level in the static crystal's bands, which is crude at 10²¹ per cm³. Phonon drag and polarons are left out, and whether the crystal can be so doped or so heated isn't calculated."], "caution": "Some of these results are doubtful; see the notes after them.", "structure": {"cell": {"a": 7.366, "b": 12.324, "c": 6.207, "beta": 116.77}, "sites": [["Tl", "4a", 0, 0.169, 0], ["B", "4a", 0.0341, 0.4774, 0.5981], ["Se", "4a", 0.208, 0.4481, 0.9583], ["Se", "4a", 0.2748, 0.066, 0.5415], ["Se", "4a", 0.4214, 0.1643, 0.9096]], "relaxed_in": "r²SCAN", "starting_structure": "a measured one from the Crystallography Open Database"}, "values": {"net_doping_per_cm3": [1e+18, 1e+19, 1e+20, 1e+21], "seebeck_coefficient_microvolt_per_K": {"300 K": [532, 335, 151, 38], "600 K": [618, 420, 228, 73], "900 K": [670, 472, 276, 105]}, "seebeck_coefficient_with_scattering_by_density_of_states_microvolt_per_K": {"300 K": [487, 292, 115, 9], "600 K": [570, 372, 181, 23], "900 K": [615, 417, 222, 44]}, "seebeck_coefficient_by_axis_microvolt_per_K": {"best conducting": {"300 K": [531, 334, 150, 40], "600 K": [617, 420, 227, 74], "900 K": [669, 471, 276, 105]}, "second": {"300 K": [524, 328, 143, 26], "600 K": [605, 407, 214, 54], "900 K": [652, 454, 258, 86]}, "third": {"300 K": [556, 359, 173, 51], "600 K": [650, 452, 258, 96], "900 K": [702, 504, 308, 128]}}, "conductivity_over_relaxation_time_1e18_per_ohm_m_s": {"300 K": [0.025, 0.25, 2.4, 20], "600 K": [0.023, 0.23, 2.3, 19], "900 K": [0.021, 0.21, 2.0, 16]}, "conductivity_over_relaxation_time_by_axis_1e18_per_ohm_m_s": {"best conducting": {"300 K": [0.038, 0.38, 3.7, 31], "600 K": [0.036, 0.36, 3.5, 29], "900 K": [0.032, 0.32, 3.1, 25]}, "second": {"300 K": [0.026, 0.26, 2.5, 17], "600 K": [0.023, 0.23, 2.2, 15], "900 K": [0.019, 0.19, 1.8, 13]}, "third": {"300 K": [0.009, 0.091, 0.99, 13], "600 K": [0.011, 0.11, 1.1, 12], "900 K": [0.011, 0.11, 1.1, 11]}}, "undoped_seebeck_coefficient_microvolt_per_K": {"900 K": -450}, "undoped_seebeck_coefficient_with_scattering_by_density_of_states_microvolt_per_K": {"900 K": -712}, "undoped_seebeck_coefficient_by_axis_microvolt_per_K": {"best conducting": {"900 K": -736}, "second": {"900 K": -491}, "third": {"900 K": 75}}, "undoped_conductivity_over_relaxation_time_1e18_per_ohm_m_s": {"900 K": 0.00041}, "undoped_conductivity_over_relaxation_time_by_axis_1e18_per_ohm_m_s": {"best conducting": {"900 K": 0.00052}, "second": {"900 K": 0.00041}, "third": {"900 K": 0.00031}}, "undoped_carriers_of_each_sign_per_cm3": {"900 K": 5500000000000000.0}, "fermi_level_below_the_valence_band_top_eV": {"300 K": [-0.1, -0.04, 0.04, 0.25], "600 K": [-0.25, -0.13, 0.01, 0.23], "900 K": [-0.42, -0.24, -0.05, 0.2]}, "conductivity_mass_in_electron_masses": {"300 K": [1.1, 1.1, 1.2, 1.4], "600 K": [1.2, 1.2, 1.2, 1.5], "900 K": [1.4, 1.4, 1.4, 1.7]}, "seebeck_mass_in_electron_masses": {"300 K": [1.3, 1.3, 1.3, 1.3], "600 K": [1.3, 1.3, 1.3, 1.3], "900 K": [1.3, 1.3, 1.3, 1.3]}, "highest_power_factor_over_relaxation_time_1e10_W_per_m_K2_s": {"300 K": 5.5, "600 K": 14, "900 K": 21}, "doping_at_that_power_factor_per_cm3": {"300 K": 1e+20, "600 K": 3e+20, "900 K": 4e+20}, "seebeck_coefficient_at_that_power_factor_microvolt_per_K": {"300 K": 145, "600 K": 149, "900 K": 162}, "gap_of_these_bands_eV": 1.56}, "ground_state": {"method": "r²SCAN", "program": "dft", "energy_above_hull_meV_per_atom": 5, "magnetic_order": "none"}, "notes_on_the_results": {"notes": ["The bands are r²SCAN's, corrected by a fit to HSE06's own levels at 39 k-points. Near the edges the fit misses a point that is left out of it by about 2 meV, on average.", "The bands have a gap of 1.56 eV, against a gap of 1.07 eV in r²SCAN with spin–orbit coupling.", "Within 0.3 eV of their top, the valence bands have maxima at Γ (one valley).", "The undoped values hang on the gap, and the coefficient above all on the assumption that electrons and holes have the same relaxation time. At 900 K they hold only for a perfect crystal, since a real one's defects can outnumber so few carriers. At 900 K the coefficient can be tens of μV/K off, since the sums count no state over 18 kT from the Fermi level. At 300 and 600 K the gap is too wide for the sums to give them.", "The remaining notes are on the crystal's structure and ground state.", "An estimate puts this formula's other structure higher. It rests on a stored DFT result in the DFT code's r²SCAN+rVV10, shifted by a fit to the scale of the DFT code's r²SCAN. Only the shift depends on a structure that a learned potential relaxed.", "Without spin–orbit coupling, a narrow gap in r²SCAN of a compound of Sb, Te, Hg or Tl can be too wide as well as too narrow."]}, "run_times": {"this_property": ["r²SCAN+SOC single point with band energies, 7 runs (10 atoms, 36 k-points): from 14 s (bands at 9 k-points) to 47 s (bands at 102 k-points) on 16 vCPUs, summing to 3.7 min.", "Gaussian-process model of a hybrid's correction to the bands, 3 runs: 1 to 2 s each on 4 vCPUs (AMD EPYC), summing to 4 s.", "HSE06+SOC single point with band energies, 2 runs (10 atoms, 20 k-points, light settings): 5.2 min (bands at 18 k-points) and 5.4 min (bands at 12 k-points) on 16 vCPUs (Intel Xeon).", "BoltzTraP2, band interpolation and Boltzmann transport (10 atoms, 12 bands, 329 irreducible k-points): 5 s on 4 vCPUs (AMD EPYC).", "BoltzTraP2, band interpolation and search for valleys (10 atoms, 12 bands, 329 irreducible k-points): 2 s on 4 vCPUs (AMD EPYC).", "Together these used 3.8 vCPU-hours."]}}